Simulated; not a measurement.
{"formula": "BaTe3O7", "space_group": "P2_1/c", "property": "band gap under pressure", "method": {"name": "r²SCAN, from cells of slightly less and more volume with the shape and atoms relaxed, at 0 K", "program": "dft", "known_error": "In our tests of r²SCAN on nine mostly stiff crystals without moments, the gap's dE/d ln V was on average 1.0 eV from the measured one and its dE/dP 7 meV per GPa, though a soft crystal's error per GPa can be many times that."}, "notes": ["The slopes leave out spin–orbit coupling, which can change them.", "The remaining notes are on the crystal's structure and ground state.", "The gap in r²SCAN is typically 20 to 30% too narrow, by our tests."], "caution": "Some of these results are doubtful; see the notes after them.", "values": {"gap_slope_with_pressure_meV_per_GPa": -27.4, "gap_slope_with_log_volume_eV": 1.0, "least_direct_gap_slope_with_log_volume_eV": 0.86, "hydrostatic_bulk_modulus_GPa": 36.6}, "structure": {"cell": {"a": 10.303, "b": 5.29, "c": 15.704, "beta": 121.15}, "sites": [["Ba", "4e", 0.0803, 0.2404, 0.3949], ["Te", "4e", 0.2356, 0.2281, 0.2079], ["Te", "4e", 0.3129, 0.7399, 0.1066], ["Te", "4e", 0.4235, 0.6952, 0.9074], ["O", "4e", 0.063, 0.2145, 0.7118], ["O", "4e", 0.1585, 0.5236, 0.0961], ["O", "4e", 0.1585, 0.0285, 0.0886], ["O", "4e", 0.2441, 0.7293, 0.4725], ["O", "4e", 0.2569, 0.6279, 0.7692], ["O", "4e", 0.3959, 0.1456, 0.4343], ["O", "4e", 0.4198, 0.1156, 0.6202]], "relaxed_in": "r²SCAN", "starting_structure": "a measured one from the Crystallography Open Database"}, "ground_state": {"method": "r²SCAN", "program": "dft", "energy_above_hull_meV_per_atom": 0, "band_gap_eV": 3.65, "band_gap_with_spin_orbit_eV": 3.63, "magnetic_order": "none"}, "notes_on_the_results": {"notes": ["With 2% less and more volume (steps of 0.02 in ln V), and the shape and atoms relaxed, the pressure changes by +0.79 and −0.68 GPa, which is a bulk modulus of 36.6 GPa. Each 1% of volume changes a by 0.23%, b by 0.25% and c by 0.43%, and the angles too.", "The r²SCAN gap changes by −21 meV when squeezed and by +19 meV when stretched, so dE/d ln V is 1.00 eV and dE/dP is −27.4 meV per GPa.", "The least direct gap changes by −16 meV when squeezed and by +18 meV when stretched, so its dE/d ln V is 0.86 eV and its dE/dP is −23.5 meV per GPa.", "A slope of under 1 eV in the volume is within the method's error, so even its sign is unsure."]}, "run_times": {"this_property": ["r²SCAN relaxation in a fixed cell, 9 runs (44 atoms, 60 k-points): from 25 s (1 step) to 2.2 min (9 steps) on 16 vCPUs (AMD EPYC), summing to 12 min.", "r²SCAN single point with band energies, 3 runs (44 atoms, 16 k-points, bands at 51 k-points): 33 to 36 s each on 16 vCPUs (AMD EPYC), summing to 1.7 min.", "Together these used 3.6 vCPU-hours."]}}